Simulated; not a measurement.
{"material": "amorphous SiO₂/largely crystalline HfO₂ with an oxide layer of 50% Ba and 50% Ca", "family": "dipole layers between amorphous silica and largely crystalline hafnia", "design": {"dopant": "Ca", "codopant": "Ba", "share": 50}, "added_cations_1e14_per_cm2": {"Ba": 3.63, "Ca": 3.63}, "method": "Learned potentials made this structure. NEP89 quenched the two films, and PET-MAD relaxed them, and then, with every mass set to 25 u, melted the middle of the stack at 5000 K, held it at 3200 K for 4.5 ps, cooled it to 1400 K in 9 ps and then to 100 K, and relaxed it. r²SCAN at 500 eV (PAW, Γ point, dipole correction) then relaxed it for up to 12 steps, towards 0.12 eV/Å. Atoms tagged 0 stayed where the potentials put them, and those tagged 2 moved as one body. The undoped stacks' and crystalline oxides' values were calculated beforehand in the DFT code, with the same PAW files. A threshold shift is the vacuum step of a blank, which is the same stack with a layer of HfO₂, less this stack's.", "check_against_measurements": "This method missed its check: for six elements, differences between mean shifts were 0.32 V off, where 0.25 was allowed and predicting no change gives 0.44. That supports a large change's direction, and not its size. The other quantities are unchecked. No measured shift was compared for Ba. No measured shift was compared for Ca.", "limits": "There is no silicon channel, gate metal or fixed charge, and the layer was put at the interface by hand. The potentials have no explicit long-range electrostatics. PET-MAD's energies favour large dipoles more than r²SCAN's do, so it probably exaggerates differences between layers. The slab's free faces can set its gap. The melt's height is fixed by an assumed volume for each oxide, which the added thickness mostly repeats.", "note": "This is one small glass. Its step scatters from glass to glass by 0.6 to 1.2 V, depending on the layer, so only the mean of many is a prediction. A state's shares are as the DFT code divides it among the atoms, and another division would give other shares.", "zero_of_the_shifts": "The blank only adds HfO₂ to HfO₂, which should shift nothing, yet its vacuum step lies 0.26 ± 0.05 V from that of the stack with no layer, for an unknown cause. So the zero of these shifts is unsure by about that much, and those from the blank were mostly more negative than the measured ones.", "threshold_shift_of_all_cells_V": {"mean": -1.093, "standard_error": 0.077, "cells": 128, "mean_from_the_stack_with_no_layer": -0.828}, "r2SCAN": {"vacuum_step_hafnia_less_silica_eV": -1.26, "slab_gap_eV": 3.843, "highest_filled_state_shares": {"O": 0.94, "Si": 0.04, "Hf": 0.0, "Ba": 0.0, "Ca": 0.01}, "lowest_empty_state_shares": {"O": 0.4, "Si": 0.0, "Hf": 0.59, "Ba": 0.0, "Ca": 0.0}, "threshold_shift_V": -0.109, "largest_force_left_eV_per_angstrom": 0.081, "dopants": {"Ba": {"effective_coordination_number": 6.12, "oxygen_bond_angstrom": 2.704, "share_of_its_oxygens_on_Si": 0.8, "share_of_its_oxygens_on_Hf": 0.32}, "Ca": {"effective_coordination_number": 4.87, "oxygen_bond_angstrom": 2.359, "share_of_its_oxygens_on_Si": 0.61, "share_of_its_oxygens_on_Hf": 0.39}}, "Si_O_Si_bridges": 39, "oxygens_on_one_Si": 18, "O_O_bonds": 0}, "structure_from_the_learned_potentials": {"cell_angstrom": [10.5, 10.5, 29.0], "elements": "O O Si O O O O Si Si O O Si O O O Si O O Si Si Si O O Si O O O Si O O Si Si O O O O O Si Si O O O Si Si O O Si O O Si O O O O O O O O O Si O Si Si O O O O Si Si O O Si Hf O O O Hf Hf O O O Hf O Hf O Hf Hf O O Hf Hf O O O O Hf O O O O Hf Hf O Hf Hf O O O O O O O O O Hf Hf Hf Hf O O O O O Hf O O Hf O O O O Hf O O O Hf Hf O O O Hf O O O O Ba Ca Ca Ca O O Ba O O Ba Ca O Ba O O", "tags": "1000101110101100011011011111001100111011010100010001010111100101000010001122121211112122222221222112121221121122111212221221111111121222112212211111111111111111", "positions_angstrom": [[9.879, 3.236, 9.317], [0.514, 7.755, 7.95], [7.578, 5.099, 5.989], [5.448, 2.96, 7.343], [1.516, 2.553, 12.565], [6.96, 9.418, 5.772], [0.325, 9.316, 16.648], [6.061, 4.539, 10.437], [2.63, 0.554, 9.348], [1.35, 4.02, 5.404], [6.298, 0.589, 11.068], [0.034, 3.964, 6.389], [1.313, 1.441, 9.514], [5.224, 9.265, 9.609], [3.249, 5.728, 5.635], [6.077, 6.374, 8.243], [7.47, 6.648, 5.415], [9.747, 5.861, 9.631], [10.223, 1.71, 9.674], [3.808, 7.034, 6.399], [10.415, 2.596, 12.369], [7.639, 4.155, 10.232], [5.039, 7.69, 5.57], [3.009, 7.754, 15.746], [2.49, 5.815, 12.146], [5.646, 4.444, 11.965], [9.891, 1.424, 11.247], [7.425, 4.14, 16.111], [6.71, 7.757, 7.676], [0.316, 5.029, 7.58], [6.655, 10.134, 9.625], [4.182, 9.216, 10.832], [4.504, 6.445, 7.773], [2.979, 3.756, 7.476], [3.788, 6.434, 15.302], [3.21, 0.056, 10.8], [9.868, 4.067, 11.718], [4.164, 3.02, 8.3], [9.245, 4.424, 10.218], [7.644, 9.566, 13.0], [4.05, 3.232, 5.152], [1.846, 6.198, 9.554], [5.555, 2.891, 5.737], [0.259, 8.775, 15.095], [9.461, 0.794, 8.583], [3.743, 1.508, 8.708], [9.966, 0.881, 7.053], [7.962, 9.367, 10.036], [0.534, 10.145, 6.741], [2.902, 4.169, 5.885], [2.411, 9.718, 8.48], [6.014, 6.075, 9.83], [6.595, 4.036, 5.225], [6.574, 2.826, 15.797], [0.008, 2.388, 6.777], [2.492, 7.635, 17.317], [8.856, 4.461, 15.375], [5.023, 9.191, 12.243], [3.301, 7.89, 10.876], [0.559, 6.25, 8.591], [9.084, 4.483, 5.823], [6.294, 10.258, 12.537], [1.488, 8.949, 7.394], [4.834, 3.69, 9.657], [8.576, 0.774, 6.243], [6.12, 1.372, 5.562], [6.996, 5.216, 7.524], [7.029, 0.372, 6.498], [1.977, 6.892, 11.065], [2.605, 8.134, 6.509], [6.599, 0.377, 8.122], [6.583, 7.89, 6.051], [1.296, 8.969, 18.362], [2.767, 8.963, 20.047], [6.418, 5.584, 23.84], [1.499, 0.336, 22.034], [4.124, 3.982, 19.687], [2.61, 9.083, 22.316], [3.558, 1.711, 15.254], [9.276, 3.835, 21.836], [2.367, 0.27, 18.217], [1.603, 2.206, 18.47], [6.567, 9.438, 16.163], [7.332, 3.964, 19.543], [3.976, 2.086, 23.804], [10.174, 3.997, 16.885], [0.023, 0.333, 23.421], [4.029, 0.337, 21.84], [9.224, 2.086, 23.795], [2.613, 2.086, 22.325], [7.86, 5.584, 22.312], [9.223, 5.589, 23.791], [6.419, 9.079, 23.84], [3.174, 2.049, 20.045], [1.167, 2.084, 23.848], [5.274, 0.331, 23.425], [4.026, 3.833, 21.841], [7.907, 9.182, 20.188], [9.562, 7.729, 14.831], [6.745, 3.832, 22.033], [1.918, 5.677, 18.169], [5.273, 7.331, 23.418], [8.169, 4.006, 17.687], [5.274, 3.832, 23.426], [7.862, 2.083, 22.318], [8.239, 5.696, 20.138], [10.308, 9.3, 19.592], [1.496, 3.834, 22.035], [2.798, 5.647, 20.207], [0.448, 6.993, 18.81], [9.273, 7.333, 21.829], [6.746, 0.333, 22.031], [0.539, 2.24, 16.691], [1.66, 7.92, 14.822], [4.842, 0.331, 15.737], [0.021, 3.834, 23.424], [6.816, 9.503, 18.142], [2.61, 5.586, 22.318], [1.166, 5.587, 23.842], [9.278, 0.338, 21.833], [5.273, 8.835, 19.405], [4.024, 7.332, 21.834], [6.418, 2.08, 23.844], [3.93, 0.064, 19.529], [7.896, 2.157, 20.213], [0.542, 4.144, 18.677], [9.145, 0.505, 19.749], [1.072, 5.266, 16.35], [5.666, 3.31, 18.712], [5.089, 0.38, 17.863], [7.93, 7.762, 18.008], [0.021, 7.334, 23.416], [8.2, 0.391, 18.004], [1.493, 7.334, 22.024], [3.976, 9.082, 23.791], [7.86, 9.083, 22.31], [4.532, 6.996, 19.82], [6.504, 5.455, 16.011], [6.744, 7.333, 22.023], [1.168, 9.081, 23.84], [9.107, 7.488, 19.625], [9.225, 9.085, 23.786], [3.974, 5.587, 23.796], [0.232, 1.604, 19.659], [5.719, 0.652, 13.793], [4.762, 6.588, 12.945], [1.356, 1.395, 14.663], [7.631, 7.398, 15.817], [9.471, 9.252, 11.704], [2.939, 3.726, 18.016], [4.096, 5.884, 18.199], [4.085, 2.399, 12.343], [5.641, 5.413, 20.224], [3.786, 9.186, 15.575], [0.417, 5.733, 13.702], [4.553, 4.395, 16.414], [0.655, 7.663, 11.539], [8.356, 0.765, 15.148], [0.157, 10.054, 14.123], [9.806, 2.34, 13.807]]}, "structure_after_r2SCAN": {"cell_angstrom": [10.5, 10.5, 29.0], "elements": "O O Si O O O O Si Si O O Si O O O Si O O Si Si Si O O Si O O O Si O O Si Si O O O O O Si Si O O O Si Si O O Si O O Si O O O O O O O O O Si O Si Si O O O O Si Si O O Si Hf O O O Hf Hf O O O Hf O Hf O Hf Hf O O Hf Hf O O O O Hf O O O O Hf Hf O Hf Hf O O O O O O O O O Hf Hf Hf Hf O O O O O Hf O O Hf O O O O Hf O O O Hf Hf O O O Hf O O O O Ba Ca Ca Ca O O Ba O O Ba Ca O Ba O O", "tags": "1000101110101100011011011111001100111011010100010001010111100101000010001122121211112122222221222112121221121122111212221221111111121222112212211111111111111111", "positions_angstrom": [[9.905, 3.262, 9.262], [0.514, 7.755, 7.95], [7.578, 5.099, 5.989], [5.448, 2.96, 7.343], [1.384, 2.629, 12.474], [6.96, 9.418, 5.772], [0.023, 9.761, 16.26], [6.06, 4.55, 10.406], [2.62, 0.557, 9.346], [1.35, 4.02, 5.404], [6.211, 0.665, 10.964], [0.034, 3.964, 6.389], [1.29, 1.421, 9.546], [5.216, 9.26, 9.57], [3.249, 5.728, 5.635], [6.077, 6.374, 8.243], [7.47, 6.648, 5.415], [9.706, 5.894, 9.572], [10.202, 1.737, 9.664], [3.808, 7.034, 6.399], [10.295, 2.723, 12.312], [7.606, 4.118, 10.101], [5.039, 7.69, 5.57], [2.712, 8.165, 15.483], [2.455, 5.853, 12.121], [5.692, 4.484, 11.942], [9.771, 1.526, 11.221], [7.086, 4.548, 15.697], [6.71, 7.757, 7.676], [0.316, 5.029, 7.58], [6.627, 10.154, 9.615], [4.173, 9.225, 10.79], [4.504, 6.445, 7.773], [2.979, 3.756, 7.476], [3.546, 6.867, 15.109], [3.192, 0.051, 10.789], [9.768, 4.164, 11.632], [4.164, 3.02, 8.3], [9.198, 4.447, 10.114], [7.509, 9.821, 13.024], [4.05, 3.232, 5.152], [1.851, 6.167, 9.534], [5.555, 2.891, 5.737], [-0.005, 9.095, 14.75], [9.461, 0.794, 8.583], [3.743, 1.508, 8.708], [9.966, 0.881, 7.053], [7.926, 9.404, 10.071], [0.534, 10.145, 6.741], [2.902, 4.169, 5.885], [2.411, 9.718, 8.48], [6.025, 6.095, 9.829], [6.595, 4.036, 5.225], [6.264, 3.202, 15.46], [0.008, 2.388, 6.777], [2.139, 8.054, 17.044], [8.524, 4.833, 14.976], [5.009, 9.227, 12.201], [3.335, 7.875, 10.808], [0.559, 6.25, 8.591], [9.084, 4.483, 5.823], [6.157, 10.422, 12.458], [1.488, 8.949, 7.394], [4.806, 3.724, 9.645], [8.576, 0.774, 6.243], [6.12, 1.372, 5.562], [6.996, 5.216, 7.524], [7.029, 0.372, 6.498], [1.99, 6.924, 11.01], [2.605, 8.134, 6.509], [6.599, 0.377, 8.122], [6.583, 7.89, 6.051], [0.912, 9.404, 18.034], [2.341, 9.41, 19.714], [5.959, 6.039, 23.495], [1.04, 0.791, 21.689], [3.724, 4.45, 19.351], [2.151, 9.538, 21.971], [3.354, 2.181, 15.039], [8.817, 4.289, 21.49], [1.975, 0.719, 17.895], [1.188, 2.644, 18.223], [6.194, 9.811, 15.9], [6.943, 4.426, 19.163], [3.517, 2.541, 23.459], [9.809, 4.351, 16.506], [-0.435, 0.787, 23.076], [3.57, 0.791, 21.495], [8.766, 2.54, 23.45], [2.154, 2.54, 21.98], [7.401, 6.038, 21.967], [8.764, 6.043, 23.446], [5.961, 9.534, 23.495], [2.772, 2.494, 19.725], [0.708, 2.539, 23.503], [4.816, 0.785, 23.08], [3.568, 4.288, 21.496], [7.488, 9.625, 19.841], [9.301, 8.046, 14.506], [6.287, 4.286, 21.688], [1.507, 6.092, 17.827], [4.814, 7.786, 23.073], [7.788, 4.486, 17.302], [4.815, 4.287, 23.081], [7.403, 2.538, 21.973], [7.823, 6.146, 19.784], [9.892, 9.758, 19.211], [1.038, 4.289, 21.69], [2.356, 6.086, 19.867], [0.052, 7.438, 18.472], [8.815, 7.787, 21.484], [6.287, 0.787, 21.686], [0.169, 2.577, 16.449], [1.378, 8.221, 14.543], [4.564, 0.719, 15.502], [-0.438, 4.288, 23.078], [6.439, 9.891, 17.878], [2.151, 6.04, 21.973], [0.707, 6.041, 23.497], [8.819, 0.792, 21.488], [4.849, 9.259, 19.098], [3.565, 7.786, 21.489], [5.96, 2.535, 23.499], [3.526, 0.504, 19.213], [7.454, 2.608, 19.852], [0.096, 4.572, 18.319], [8.735, 0.964, 19.422], [0.708, 5.63, 16.012], [5.262, 3.825, 18.318], [4.757, 0.815, 17.611], [7.571, 8.166, 17.669], [-0.438, 7.788, 23.07], [7.809, 0.804, 17.674], [1.034, 7.789, 21.678], [3.518, 9.536, 23.445], [7.401, 9.537, 21.965], [4.085, 7.437, 19.49], [6.152, 5.848, 15.508], [6.285, 7.788, 21.678], [0.709, 9.535, 23.495], [8.726, 7.918, 19.29], [8.766, 9.539, 23.441], [3.516, 6.041, 23.451], [-0.186, 2.07, 19.418], [5.466, 0.894, 13.586], [4.769, 6.632, 12.9], [1.177, 1.567, 14.592], [7.317, 7.838, 15.447], [9.408, 9.387, 11.741], [2.511, 4.146, 17.71], [3.698, 6.253, 17.896], [3.889, 2.638, 12.233], [5.222, 5.882, 19.914], [3.377, 9.658, 15.337], [0.177, 5.998, 13.437], [4.219, 4.698, 16.139], [0.673, 7.748, 11.41], [8.114, 1.112, 14.98], [-0.046, 10.316, 13.71], [9.694, 2.612, 13.769]]}, "run_times": ["melt and quench of 2 cells with the learned potential PET-MAD, 64 runs (160 atoms): 1,966 to 6,242 s each on 4 vCPUs (AMD EPYC, Intel Xeon).", "r²SCAN relaxation, 128 runs (160 atoms): 118 to 1,112 s each on 16 vCPUs (AMD EPYC, Intel Xeon).", "HSE06 single point, 4 runs (160 atoms): 519 to 1,405 s each on 16 vCPUs (AMD EPYC, Intel Xeon)."]}